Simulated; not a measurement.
{"formula": "Cu2Ga2Te3S", "space_group": "C2", "property": "lattice thermal conductivity", "of": {"temperature_K": 600}, "method": {"name": "the phonons' Boltzmann equation with three-phonon, four-phonon and isotope scattering, and wave-like tunnelling between branches, on forces from r²SCAN+rVV10", "program": "The DFT code, phono3py 4.13 and FourPhonon 1.3, with our own scripts for the force constants", "known_error": "In our test of r²SCAN near 300 K on 44 crystals that are bonded in three dimensions, it lay typically 13% above single crystals' measured values and 50% above polycrystals', and one in ten was off by a factor of 2."}, "notes": ["Te and S are ordered here on sites with like surroundings, over which a real sample may mix them at random. The conductivity is the ordered model's. Scattering by disorder is left out, so the disordered alloy's may be several times lower, above all where it mixes unlike masses.", "The conductivity is a mean over directions, for the perfect lattice as it is at 0 K, whether or not that survives to this temperature.", "The force constants were fitted to the forces in 178 randomly displaced supercells, with Born charges found by perturbation theory with r²SCAN.", "The strongest bonds set the cubic forces' share, which says little of a loosely held atom.", "The carriers' medians are weighted by the heat that each mode carries, and that of the free path needn't be the product of the other two. These medians follow whichever modes still carry the heat, so more scattering can raise them.", "Branches are counted from the lowest at each wavevector.", "The phonons' mesh has 1,430 wavevectors, and a listed mode's share of the heat is that of all its equivalent wavevectors together. The modes nearest Γ also stand for the longer waves that the mesh misses, so their shares, and those of the lowest frequencies, depend on the mesh. The four-phonon rates are sampled at random, so the lifetime and share of a mode that is scattered mostly that way can be far off.", "Tunnelling between branches is in the conductivity, and is left out of the shares of the heat and of the medians.", "The grains' walls are taken to scatter every phonon. The values by axis within one grain have the bulk crystal's tunnelling.", "An element's sites are numbered in the order in which the structure lists them.", "Wavevectors q are in the reciprocal axes of the conventional cell.", "The values leave out spin–orbit coupling.", "The remaining notes are on the crystal's structure and ground state.", "r²SCAN+rVV10 puts Cu's and Ag's filled d levels too high, so such a compound's gap is typically 0.6 to 1.1 eV too narrow, and can close."], "values": {"conductivity_W_per_m_K": 3.6, "conductivity_by_axis_W_per_m_K": {"a": 3.6, "b": 3.6, "c": 3.5}, "isotopically_pure_conductivity_W_per_m_K": 3.6, "conductivity_in_100_nm_grains_W_per_m_K": 2.2, "conductivity_by_axis_within_one_100_nm_grain_W_per_m_K": {"a": 2.1, "b": 2.2, "c": 2.2}, "frequency_below_which_heat_is_carried_in_100_nm_grains_cm-1": {"50%": 45, "90%": 81}, "percent_of_heat_by_the_lowest_three_branches_in_100_nm_grains": 76, "lattice_thermal_diffusivity_mm2_per_s": 2.1, "isochoric_heat_capacity_MJ_per_m3_K": 1.66, "heat_carriers": {"median_free_path_nm": 53, "median_speed_km_per_s": 2.1, "median_lifetime_ps": 24, "percent_of_heat_capacity_that_carries_half_the_heat": 0.87}, "frequency_below_which_heat_is_carried_cm-1": {"50%": 37, "90%": 71}, "percent_of_heat_by_frequency_cm-1": {"0 to 10": 2, "10 to 20": 15, "20 to 30": 18, "30 to 40": 21, "40 to 50": 20, "50 to 60": 9, "60 to 70": 4, "70 to 80": 4, "80 to 90": 2, "90 to 100": 1, "over 100": 4}, "percent_of_heat_by_branch": {"1": 33, "2": 28, "3": 24, "4": 2, "5": 3, "6": 3, "7 to 24": 8}, "modes_that_carry_the_most_heat": [{"branch": 3, "at": "q = (0, 1/11, 0)", "equivalent_wavevectors": 2, "frequency_cm-1": 20, "speed_km_per_s": 3.9, "lifetime_ps": 87, "percent_of_heat": 2.1}, {"branch": 3, "at": "q = (1/5, 0, 0)", "equivalent_wavevectors": 2, "frequency_cm-1": 22, "speed_km_per_s": 3.8, "lifetime_ps": 87, "percent_of_heat": 2.1}, {"branch": 1, "at": "q = (0, 0, 1/13)", "equivalent_wavevectors": 2, "frequency_cm-1": 10, "speed_km_per_s": 2.5, "lifetime_ps": 230, "percent_of_heat": 2.0}, {"branch": 3, "at": "q = (0, 0, 1/13)", "equivalent_wavevectors": 2, "frequency_cm-1": 20, "speed_km_per_s": 4.1, "lifetime_ps": 82, "percent_of_heat": 1.9}, {"branch": 3, "at": "q = (1/5, 1/11, 0)", "equivalent_wavevectors": 4, "frequency_cm-1": 33, "speed_km_per_s": 4.1, "lifetime_ps": 37, "percent_of_heat": 1.7}, {"branch": 3, "at": "q = (1/5, 0, −1/13)", "equivalent_wavevectors": 2, "frequency_cm-1": 24, "speed_km_per_s": 4.2, "lifetime_ps": 59, "percent_of_heat": 1.6}, {"branch": 3, "at": "q = (0, 1/11, 1/13)", "equivalent_wavevectors": 4, "frequency_cm-1": 31, "speed_km_per_s": 4.3, "lifetime_ps": 32, "percent_of_heat": 1.5}, {"branch": 1, "at": "q = (0, 1/11, 1/13)", "equivalent_wavevectors": 4, "frequency_cm-1": 13, "speed_km_per_s": 1.8, "lifetime_ps": 160, "percent_of_heat": 1.4}], "heat_capacity_weighted_anharmonic_linewidth_percent_of_frequency": 3.8, "that_linewidth_without_four_phonon_scattering_percent": 1.5, "cubic_forces_at_classical_thermal_displacements_percent_of_harmonic": 30, "four_phonon_percent_of_heat_carrying_phonons_scattering": 23, "tunnelling_percent_of_conductivity": 3}, "structure": {"cell": {"a": 12.885, "b": 5.837, "c": 5.816, "beta": 116.17}, "sites": [["Cu", "4c", 0.113, 0, 0.8357], ["Ga", "4c", 0.1194, 0.4545, 0.3866], ["Te", "2a", 0, 0.7312, 0], ["Te", "4c", 0.2495, 0.7221, 0.7656], ["S", "2b", 0, 0.2252, 0.5]], "relaxed_in": "r²SCAN+rVV10", "starting_structure": "a calculated one, made by putting other elements into a structure from the Materials Project or the Crystallography Open Database and relaxing it with the learned potential PET-OMat"}, "ground_state": {"method": "r²SCAN+rVV10", "program": "dft", "energy_above_hull_meV_per_atom": 29, "magnetic_order": "none"}, "notes_on_the_results": {"notes": ["The conductivity would be 33% higher without four-phonon scattering, and 1% lower in the relaxation-time approximation.", "Our own correction for the longest sound waves, which phono3py's mesh samples poorly, gives 12% of the conductivity.", "Tunnelling isn't calculated again for the mean values without four-phonon scattering, with one isotope of each element and in grains, but is held at 0.11 W/(m K).", "By the fitted force constants, the lowest optical mode at Γ is 61 cm⁻¹, with 45% of its kinetic energy on Te (26% on Te2 and 19% on Te1), 40% on Cu and 12% on Ga; and the lowest mode of the waves that double the cell, at q = (1/2, 1/2, 1/2), is 45 cm⁻¹, with 62% of its kinetic energy on Te (60% on Te2), 23% on Cu and 15% on Ga.", "A separate calculation of its harmonic spectrum, by frozen waves, found no imaginary mode at its own wavevectors."]}, "run_times": {"this_property": ["Drawing of randomly displaced supercells: 1 s on 4 vCPUs (Intel Xeon).", "r²SCAN+rVV10 single point, 146 runs: from 8 s (32 atoms, 2×2×2 k-mesh) to 37 s (40 atoms, 3×3×3 k-mesh) on 16 vCPUs, summing to 34 min.", "r²SCAN+rVV10 single point, 36 runs (24 atoms): from 22 s (9 k-points) to 34 s (12 k-points) on 4 vCPUs (AMD EPYC), summing to 16 min.", "r²SCAN DFPT permittivity and Born charges with their ground state (8 atoms, 135 k-points, 320-point k-mesh for the density and further k-points of its own for the field's response): 3.1 min on 16 vCPUs (AMD EPYC).", "phono3py and FourPhonon, phonon Boltzmann transport with three-phonon scattering and randomly sampled four-phonon processes, after a fit of force constants to given forces (8 atoms, 1,430 three-phonon q-points): 5.5 min on 16 vCPUs (Intel Xeon).", "Together these used 13 vCPU-hours."]}}